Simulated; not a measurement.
{"formula": "ThFe2C2", "space_group": "I4/mmm", "property": "band gap", "method": {"name": "HSE06, without phonons or spin–orbit coupling", "program": "dft", "known_error": "In our tests HSE06 closed several narrow gaps, of up to 0.3 eV, and an optical one of 0.75 eV. A zero can also be false where the real crystal has a lower symmetry."}, "notes": ["The remaining notes are on the crystal's structure and ground state.", "r²SCAN puts the magnetic metals Cr, Fe and Co too low in energy beside many of their compounds, so one that has been made can seem unstable, most of all where that element is among its competing phases.", "r²SCAN can give a metal moments that are too large, or that the real one lacks, and can choose the wrong order."], "caution": "Some of these results are doubtful; see the notes after them.", "values": {"band_gap_eV": 0.0}, "structure": {"cell": {"a": 3.403, "c": 10.336}, "sites": [["Th", "2a", 0, 0, 0], ["Fe", "4d", 0, 0.5, 0.25], ["C", "4e", 0, 0, 0.3445]], "relaxed_in": "r²SCAN", "starting_structure": "a calculated one from the Alexandria database"}, "ground_state": {"method": "r²SCAN", "program": "dft", "energy_above_hull_meV_per_atom": 180, "band_gap_eV": 0.0, "band_gap_with_spin_orbit_eV": 0.0, "magnetic_order": "antiferromagnetic"}, "notes_on_the_results": {"notes": ["The moments change markedly in HSE06: one on Fe is 2.34 μB, against 1.01 μB in r²SCAN.", "The remaining notes are on the crystal's structure and ground state.", "In its magnetic order, a distortion strains the crystal by up to 1.1%, which is averaged out in the structure that is given."]}, "run_times": {"this_property": ["HSE06 single point with band energies (10 atoms, 162 k-points, bands at 11 k-points, spin-polarised): 2.3 min on 16 vCPUs (Intel Xeon).", "HSE06 single point (10 atoms, 162 k-points, spin-polarised): 1.8 min on 16 vCPUs (Intel Xeon).", "Together these used 65 vCPU-minutes."]}}